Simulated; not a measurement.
{"formula": "ZnSnN2", "space_group": "I-42d", "property": "electronic permittivity and Born charges", "method": {"name": "HSE06 perturbation theory, with the ions held, on the structure from r²SCAN", "program": "dft", "known_error": "In our tests of HSE06 on 19 crystals without moments, the electronic permittivity was typically 2% from the measured one, and at worst 35% too low."}, "notes": ["The structure's stability wasn't tested in HSE06.", "The values leave out spin–orbit coupling."], "caution": "Some of these results are doubtful; see the notes after them.", "values": {"electronic_permittivity": null, "refractive_index": null, "principal_refractive_indices": null, "birefringence": null, "reflectance_below_the_gap": null, "electronic_polarisability_Å3_per_formula_unit": null, "electronic_permittivity_tensor": null, "born_charges_e": null}, "structure": {"cell": {"a": 4.746, "c": 9.574}, "sites": [["Zn", "4a", 0, 0, 0], ["Sn", "4b", 0, 0, 0.5], ["N", "8d", 0.2469, 0.25, 0.125]], "relaxed_in": "r²SCAN", "starting_structure": "a calculated one from the Open Quantum Materials Database"}, "ground_state": {"method": "r²SCAN", "program": "dft", "energy_above_hull_meV_per_atom": 8, "magnetic_order": "none"}, "notes_on_the_results": {"notes": ["The numbers that follow are only as calculated, and are too unsure to count as results. The response to a field didn't converge with the k-points of our usual mesh, and no finer one was run.", "Electronic permittivity ε∞, with the ions held: 6.21 in the plane of a and b and 6.30 along c, with a mean of 6.24. Well below the gap and above the vibrations, the mean gives a refractive index of 2.498, and the birefringence is 0.017, with the higher index for a field along c.", "Born charges in e, as means over directions: Zn +2.12, Sn +3.33, N −2.72.", "Where the gap without exact exchange is narrow or closed, as it is here, HSE06's electronic permittivity can be far off.", "The remaining notes are on the crystal's structure and ground state.", "The crystal lies 8 meV per atom above another structure of this formula, one from the Materials Project in space group Pna2_1.", "In r²SCAN, a gap as narrow as this crystal's is often half the real one, or less."]}, "run_times": {"this_property": ["HSE06 single point (8 atoms, 75 k-points): 22 s on 16 vCPUs (Intel Xeon).", "HSE06 DFPT permittivity and Born charges with their ground state (8 atoms, 75 k-points): 4.5 min on 16 vCPUs (AMD EPYC).", "Together these used 77 vCPU-minutes."]}}